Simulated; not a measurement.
{"formula": "Ca2BN2", "space_group": "I4/mmm", "property": "relaxed structure and formation energy", "method": {"name": "r²SCAN", "program": "dft", "known_error": "On compounds other than oxides and halides in our tests, it missed measured formation enthalpies by 0.06 eV per atom and volumes by 1.6% on average. Its competing phases and elements may have used any of our builds. Put on one zero, their energies agreed within 0.13 meV per atom in nine of ten, but about one magnetic run in fifty ended in another state."}, "notes": ["A learned potential took the relaxation's first steps, and DFT finished it. No distortion of lower symmetry was looked for, except any that an order of spins or orbitals brings, so the crystal may be unstable against one.", "The hull is built from a list of measured and predicted phases of these elements, in the same method. Most of those were relaxed by a learned potential and then loosely by DFT, which in a few left the potential's cell as it was.", "The states at the Fermi level are averaged over about 0.1 eV.", "The formation energy is relative to fcc Ca, α-rhombohedral B and N₂ molecules.", "Our list of phases has no other structure of this formula, so none was compared."], "caution": "Some of these results are doubtful; see the notes after them.", "structure": {"cell": {"a": 4.663, "c": 8.352}, "sites": [["Ca", "4d", 0, 0.5, 0.25], ["B", "2a", 0, 0, 0], ["N", "4e", 0, 0, 0.1617]], "relaxed_in": "r²SCAN", "before_relaxation": {"source": "a calculated one from the Alexandria database", "space_group": "I4/mmm", "cell": {"a": 4.707, "c": 8.323}, "sites": [["Ca", "4d", 0, 0.5, 0.25], ["B", "2a", 0, 0, 0], ["N", "4e", 0, 0, 0.1634]]}}, "values": {"formation_energy_eV_per_atom": -1.123, "energy_above_hull_meV_per_atom": 102, "cohesive_energy_eV_per_atom": 5.11, "band_gap_eV": 0.0, "states_at_fermi_level_per_eV_per_atom": 0.31, "unenhanced_sommerfeld_coefficient_mJ_per_K2_per_mol_of_atoms": 0.74, "density_g_per_cm3": 2.18, "volume_Å3_per_atom": 18.16, "magnetic_order": "ferromagnetic", "kind_of_order_is_decided_in_this_method": false, "net_moment_μB_per_formula_unit": 0.82, "dimensions_of_bonding": 3, "is_polar": false, "nearest_neighbours_Å": {"B–N": 1.35, "Ca–N": 2.45}, "neighbours": {"Ca": "4 N at 2.45 Å [CaN₄, with angles of 95 and 145°]", "B": "2 N at 1.35 Å (180° apart)", "N": "1 B at 1.35 Å and 4 Ca at 2.45 Å"}, "shortest_distances_of_other_pairs_Å": {"Ca–Ca": 3.3}, "lowest_mixture_of_other_formulas": [{"formula": "Ca3B2N4", "space_group": "Cmce", "share_of_atoms": 0.9, "formation_energy_eV_per_atom": -1.361, "structure_is_from": "the Materials Project"}, {"formula": "Ca", "share_of_atoms": 0.1}], "energy_above_that_mixture_meV_per_atom": 102}, "notes_on_the_results": {"notes": ["Through its 4 N, Ca shares edges with 4 Ca, and corners with 4 Ca (Ca–N–Ca 145°). That count leaves out B.", "The magnetic order is undecided, since no order with opposed spins was tried. DFT often gives a metal weak moments that the real one lacks, so this one's may not be real."]}, "run_times": {"relaxation_and_ground_state": ["The learned potential PET-MAD, first guess at the structure, which DFT may not use (5 atoms): 10 s on 4 vCPUs (AMD EPYC).", "r²SCAN single point, 6 runs (5 atoms): from 5 s (5×5×5 k-mesh, spin-polarised) to 22 s (972 k-points, spin-polarised) on 4 vCPUs, summing to 52 s.", "r²SCAN relaxation, 2 runs (5 atoms, 432 k-points): 13 s (5 steps) and 14 s (spin-polarised, 6 steps) on 4 vCPUs.", "r²SCAN single point with band energies (5 atoms, 972 k-points, bands at 210 k-points, spin-polarised): 11 s on 16 vCPUs (AMD EPYC).", "r²SCAN single point with band energies (5 atoms, 972 k-points, bands at 14 k-points, spin-polarised): 19 s on 4 vCPUs (AMD EPYC).", "Together these used 10 vCPU-minutes."]}}